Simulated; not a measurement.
{"formula": "Fe3Co4Pt", "space_group": "P4/mmm", "property": "plasma frequency and Fermi velocity", "method": {"name": "r²SCAN", "program": "The DFT code and BoltzTraP2 26.3.1", "known_error": "In our tests on 28 metals, its plasma frequencies missed the measured ones by 13% in the median and were mostly too high, most of all in the magnets Fe and FeSn, at 1.7 and 2.6 times the measured."}, "notes": ["BoltzTraP2 interpolated the bands from 220 irreducible k-points. The sums over the Fermi surface are at 300 K, without spin–orbit coupling. The plasma frequency is Drude's, unscreened. All electrons are taken to have one mean free path λ, which isn't calculated. Correlations that make electrons heavier are left out.", "These are the figures of the magnetic order that is given, and can change much with that order.", "The remaining notes are on the crystal's structure and ground state.", "r²SCAN puts the magnetic metals Cr, Fe and Co too low in energy beside many of their compounds, so one that has been made can seem unstable, most of all where that element is among its competing phases.", "r²SCAN can give a metal moments that are too large, or that the real one lacks, and can choose the wrong order."], "values": {"plasma_frequency_eV": 5.98, "rms_fermi_velocity_1e5_m_per_s": 5.48, "resistivity_times_mean_free_path_1e-16_ohm_m2": 10.2, "lowest_plasma_frequency_eV": 5.85, "highest_plasma_frequency_eV": 6.23, "resistivity_times_mean_free_path_along_best_axis_1e-16_ohm_m2": 9.75, "resistivity_times_mean_free_path_along_worst_axis_1e-16_ohm_m2": 11.3, "spin_polarisation_of_current_percent": 71}, "structure": {"cell": {"a": 3.983, "c": 5.992}, "sites": [["Fe", "1a", 0, 0, 0], ["Fe", "1b", 0, 0, 0.5], ["Fe", "1c", 0.5, 0.5, 0], ["Co", "4i", 0, 0.5, 0.2328], ["Pt", "1d", 0.5, 0.5, 0.5]], "relaxed_in": "r²SCAN", "starting_structure": "a calculated one from the Alexandria database"}, "ground_state": {"method": "r²SCAN", "program": "dft", "energy_above_hull_meV_per_atom": 50, "magnetic_order": "ferromagnetic"}, "notes_on_the_results": {"notes": ["The plasma frequency is 5.85 eV in the ab plane and 6.23 along c, with a root mean square of 5.98.", "The resistivity times λ is 9.75 × 10⁻¹⁶ Ω m² in the ab plane and 11.3 along c, with a harmonic mean of 10.2.", "The mean plasma frequency is 5.53 eV for the majority spin and 2.26 eV for the minority spin, which add in squares. In these sums the two spins have 0.13 and 0.41 states per eV and atom, with root-mean-square velocities of 10.5 and 2.37 × 10⁵ m/s. With one relaxation time, the current's spin polarisation is 71%, in favour of the majority spin."]}, "run_times": {"this_property": ["r²SCAN single point with band energies, 3 runs (8 atoms, 972 k-points, spin-polarised): from 13 s (bands at 84 k-points) to 27 s (bands at 320 k-points) on 16 vCPUs (AMD EPYC), summing to 61 s.", "BoltzTraP2, band interpolation and Boltzmann transport, 2 runs (8 atoms, 14 bands): 31 s (84 irreducible k-points) and 34 s (220 irreducible k-points) on 4 vCPUs (AMD EPYC).", "Together these used 21 vCPU-minutes."]}}